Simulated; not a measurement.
{"material": "amorphous Be₀.₇Nb₀.₃O₁.₄₅ on Si", "family": "amorphous insulators on silicon, germanium and other cubic channels", "design": {"channel": "Si", "host": "Be", "guest": "Nb", "share": 0.3, "nitrogen": 0}, "what": "one periodic stack of amorphous Be₀.₇Nb₀.₃O₁.₄₅ and Si(001), with two interfaces", "formula": "Be37Nb16O93Si88", "method": "A stack is periodic, with two abrupt interfaces on Si(001), and has no native oxide, interlayer, hydrogen or fixed charge. The insulator has just enough extra anions to take the electrons of the faces' cut bonds. The insulator was melted and quenched between the faces by the learned potential PET-MAD, with every mass set to 25 u, under restraints that keep the channel whole, its back bonds free of anions, the anions apart and the film unpolarised. Then r²SCAN relaxed it for up to about eight steps at one k-point, with the channel's inner planes held, and lined up the two sides by the potentials at their atoms. The insulator's edges are medians over 6 cells of the glass alone, which PET-MAD quenched and r²SCAN relaxed. They are from PBE0 with 1/ε∞ of exact exchange, in one snapshot of PET-MAD's zero-point and 300 K vibrations. The channel's edges are HSE06's at r²SCAN's lattice, with the valence edge raised as spin–orbit coupling raises r²SCAN's. The code is our DFT code, but for the channel's lattice and spin–orbit shift and the glass's ε∞, which are VASP's.", "check_against_measurements": {"summary": "This method failed its check, against internal photoemission from one group on 12 channels and photoemission from seven groups on silicon. Between channels, a change in the insulator's conduction edge over the channel's valence edge was 0.68 eV off (root mean square), where 0.5 was allowed and predicting no change gives 0.70. A change of insulator was 0.69 eV off for electrons, against 0.64, and 0.87 for holes, against 0.92. Without silica, both were about twice as far off as predicting no change. Against internal photoemission, the conduction edges of insulators other than silica lay 0.5 eV too low on silicon, on average, and 0.5 eV too high on germanium. Barriers for holes were 0.7 eV too high on average, and Al₂O₃'s and HfO₂'s on silicon 0.9 to 2.3 eV too high. Nine of the alloy channels weren't compared, SiGe among them. The channel's gap, which the barrier for electrons subtracts, is unchecked, as are the density, the permittivity and the bonds.", "properties": {}}, "caveats": ["The potential feels no long-range field, and it sets where the ions near the interface end up, and so the interface's dipole. Melting eight pairs again in r²SCAN moved their mean barriers by up to 0.7 eV, and the standard errors leave that out.", "A stack has a gap if r²SCAN gives it over 0.3 eV at its one k-point. The others are averaged in, and the mean is unsound if they are the majority.", "By our own rule, a cell is partly crystallised if its cations' strongest Bragg peak is over half a perfect crystal's. Glassy ones have 0.15 to 0.4 of it, and some lie between.", "The hybrid's gaps of these glasses can miss those of real films by about 2 eV either way. Silica's is 9.9 eV against a measured 8.9 (Afanas'ev and Stesmans, 2000)."], "this_stack": {"electron_barrier_ev": null, "hole_barrier_ev": null, "r2scan_gap_at_one_k_point_ev": 0.223}, "mean_of_all_stacks": {"electron_barrier_ev": null, "hole_barrier_ev": null, "percent_with_a_gap": 20.0}, "partly_crystallised": false, "strongest_bragg_peak_of_the_cations": 0.216, "mean_atom_of_the_channel_faces": {"bonds_to_insulator_anions": 2.0, "bonds_to_insulator_cations": 0.0, "bonds_along_the_face": 0.0, "share_with_under_four_bonds": 0.0}, "largest_force_left_ev_angstrom": 0.114, "quench_ps": 14.7, "structure_from_learned_potential": {"lattice_angstrom": [[10.88, 0.0, 0.0], [0.0, 10.88, 0.0], [0.0, 0.0, 31.087]], "sites_fractional": [["Si", 0.021, 0.0254, 0.437], ["Si", 0.2222, 0.2329, 0.4326], ["Si", 0.9729, 0.4795, 0.4373], ["Si", 0.2691, 0.7613, 0.4449], ["Si", 0.4656, 0.9781, 0.4415], ["Si", 0.7831, 0.2624, 0.435], ["Si", 0.5174, 0.5129, 0.4457], ["Si", 0.7159, 0.73, 0.4398], ["Si", 0.1175, 0.3792, 0.3918], ["Si", 0.3709, 0.1214, 0.3943], ["Si", 0.1268, 0.8695, 0.3981], ["Si", 0.3767, 0.6217, 0.3986], ["Si", 0.6237, 0.3719, 0.3984], ["Si", 0.8816, 0.1228, 0.3902], ["Si", 0.614, 0.8747, 0.3964], ["Si", 0.865, 0.6259, 0.3959], ["Si", 0.0009, 0.2507, 0.3475], ["Si", 0.2461, 0.995, 0.3507], ["Si", 0.9981, 0.7487, 0.3527], ["Si", 0.2518, 0.5026, 0.3515], ["Si", 0.5002, 0.2491, 0.3522], ["Si", 0.7456, 0.9965, 0.3514], ["Si", 0.4959, 0.7472, 0.3512], ["Si", 0.7457, 0.4973, 0.3513], ["Si", 0.125, 0.125, 0.3062], ["Si", 0.375, 0.375, 0.3062], ["Si", 0.125, 0.625, 0.3062], ["Si", 0.375, 0.875, 0.3062], ["Si", 0.625, 0.125, 0.3062], ["Si", 0.875, 0.375, 0.3062], ["Si", 0.625, 0.625, 0.3062], ["Si", 0.875, 0.875, 0.3062], ["Si", 0.0, 0.0, 0.2625], ["Si", 0.25, 0.25, 0.2625], ["Si", 0.0, 0.5, 0.2625], ["Si", 0.25, 0.75, 0.2625], ["Si", 0.5, 0.0, 0.2625], ["Si", 0.75, 0.25, 0.2625], ["Si", 0.5, 0.5, 0.2625], ["Si", 0.75, 0.75, 0.2625], ["Si", 0.125, 0.375, 0.2187], ["Si", 0.375, 0.125, 0.2187], ["Si", 0.125, 0.875, 0.2187], ["Si", 0.375, 0.625, 0.2187], ["Si", 0.625, 0.375, 0.2187], ["Si", 0.875, 0.125, 0.2187], ["Si", 0.625, 0.875, 0.2187], ["Si", 0.875, 0.625, 0.2187], ["Si", 0.0, 0.25, 0.175], ["Si", 0.25, 0.0, 0.175], ["Si", 0.0, 0.75, 0.175], ["Si", 0.25, 0.5, 0.175], ["Si", 0.5, 0.25, 0.175], ["Si", 0.75, 0.0, 0.175], ["Si", 0.5, 0.75, 0.175], ["Si", 0.75, 0.5, 0.175], ["Si", 0.125, 0.125, 0.1312], ["Si", 0.375, 0.375, 0.1312], ["Si", 0.125, 0.625, 0.1312], ["Si", 0.375, 0.875, 0.1312], ["Si", 0.625, 0.125, 0.1312], ["Si", 0.875, 0.375, 0.1312], ["Si", 0.625, 0.625, 0.1312], ["Si", 0.875, 0.875, 0.1312], ["Si", 0.0036, 0.0007, 0.0876], ["Si", 0.2516, 0.2482, 0.0878], ["Si", 0.9981, 0.5061, 0.0893], ["Si", 0.2457, 0.7519, 0.0866], ["Si", 0.4974, 0.0071, 0.0879], ["Si", 0.751, 0.2467, 0.0869], ["Si", 0.4994, 0.503, 0.0861], ["Si", 0.7455, 0.7515, 0.0882], ["Si", 0.1275, 0.383, 0.0488], ["Si", 0.3788, 0.1307, 0.0414], ["Si", 0.1217, 0.8768, 0.0417], ["Si", 0.3746, 0.6343, 0.0421], ["Si", 0.6228, 0.3697, 0.0436], ["Si", 0.8873, 0.1292, 0.0434], ["Si", 0.6232, 0.8826, 0.0461], ["Si", 0.8742, 0.6305, 0.0454], ["Si", 0.9913, 0.2846, 0.0027], ["Si", 0.2654, 0.9896, 0.0003], ["Si", 0.9689, 0.7746, 0.9993], ["Si", 0.263, 0.4869, 0.0033], ["Si", 0.4775, 0.2812, 0.9948], ["Si", 0.7696, 0.989, 0.0051], ["Si", 0.4758, 0.7882, 0.0013], ["Si", 0.7741, 0.4761, 0.007], ["O", 0.7313, 0.7062, 0.7729], ["Be", 0.9778, 0.9515, 0.5257], ["Be", 0.8593, 0.9067, 0.6711], ["O", 0.3044, 0.885, 0.8519], ["Be", 0.8194, 0.6002, 0.5861], ["O", 0.1682, 0.489, 0.5463], ["O", 0.788, 0.7138, 0.8991], ["O", 0.1326, 0.6468, 0.6691], ["O", 0.5264, 0.8387, 0.8041], ["O", 0.2084, 0.3715, 0.7183], ["O", 0.5092, 0.2564, 0.9442], ["O", 0.7744, 0.1603, 0.7672], ["O", 0.9602, 0.8921, 0.8931], ["Nb", 0.5203, 0.5877, 0.6966], ["Be", 0.5557, 0.9588, 0.7795], ["O", 0.9906, 0.1935, 0.6655], ["Nb", 0.9739, 0.9921, 0.8401], ["O", 0.183, 0.1842, 0.5587], ["Be", 0.2024, 0.0402, 0.565], ["Nb", 0.731, 0.2377, 0.8165], ["O", 0.7525, 0.178, 0.4777], ["O", 0.9733, 0.8418, 0.6414], ["Be", 0.6219, 0.463, 0.6095], ["O", 0.1002, 0.4032, 0.8111], ["O", 0.3174, 0.5164, 0.6145], ["O", 0.8986, 0.8472, 0.5474], ["O", 0.6979, 0.0732, 0.9698], ["O", 0.0073, 0.9048, 0.7865], ["Be", 0.4164, 0.8119, 0.8336], ["O", 0.9497, 0.9702, 0.707], ["Be", 0.3956, 0.133, 0.7917], ["O", 0.7975, 0.0099, 0.6391], ["O", 0.0865, 0.9592, 0.5599], ["O", 0.1262, 0.052, 0.8533], ["O", 0.5568, 0.9201, 0.6237], ["O", 0.4424, 0.4688, 0.7353], ["O", 0.3512, 0.136, 0.8417], ["Be", 0.2642, 0.0171, 0.8491], ["Nb", 0.2913, 0.989, 0.7109], ["Be", 0.5803, 0.714, 0.7829], ["O", 0.4635, 0.0464, 0.911], ["Be", 0.6589, 0.0993, 0.7443], ["O", 0.5412, 0.733, 0.7273], ["Nb", 0.1498, 0.5611, 0.6094], ["O", 0.8272, 0.8615, 0.8311], ["Nb", 0.4043, 0.2477, 0.8866], ["Be", 0.7994, 0.4737, 0.6616], ["O", 0.7628, 0.7983, 0.6871], ["O", 0.8484, 0.2309, 0.5845], ["O", 0.0186, 0.713, 0.9545], ["O", 0.8655, 0.121, 0.8447], ["O", 0.5895, 0.2897, 0.5379], ["Be", 0.2679, 0.7543, 0.8702], ["Be", 0.7882, 0.6606, 0.6908], ["Be", 0.6232, 0.2919, 0.6681], ["O", 0.3679, 0.8722, 0.4584], ["O", 0.3048, 0.2793, 0.6425], ["O", 0.8388, 0.368, 0.8337], ["O", 0.3235, 0.9794, 0.581], ["O", 0.6197, 0.6212, 0.4556], ["O", 0.3147, 0.8397, 0.6623], ["Be", 0.5395, 0.1184, 0.6766], ["Be", 0.8112, 0.8484, 0.8824], ["O", 0.534, 0.3947, 0.6433], ["O", 0.4247, 0.3874, 0.8603], ["O", 0.3819, 0.6833, 0.8546], ["Nb", 0.6328, 0.1393, 0.5188], ["Be", 0.6624, 0.0205, 0.6142], ["O", 0.3393, 0.0109, 0.7659], ["O", 0.2186, 0.6916, 0.4874], ["O", 0.545, 0.743, 0.9575], ["O", 0.7141, 0.5304, 0.9631], ["Be", 0.0062, 0.6431, 0.6949], ["O", 0.8762, 0.3705, 0.4517], ["O", 0.5376, 0.5847, 0.8015], ["O", 0.5708, 0.5608, 0.885], ["O", 0.6284, 0.2014, 0.8687], ["O", 0.8956, 0.5724, 0.6801], ["O", 0.4616, 0.7271, 0.5702], ["O", 0.268, 0.2984, 0.4787], ["Nb", 0.9868, 0.4617, 0.8429], ["Be", 0.5904, 0.6565, 0.5595], ["Be", 0.1992, 0.7699, 0.6801], ["O", 0.7587, 0.7997, 0.4821], ["Nb", 0.1611, 0.2879, 0.6711], ["O", 0.0347, 0.5308, 0.48], ["O", 0.2037, 0.0591, 0.9603], ["Be", 0.5353, 0.4631, 0.7793], ["O", 0.8621, 0.8784, 0.9874], ["Nb", 0.0231, 0.8053, 0.589], ["O", 0.6839, 0.5535, 0.6949], ["Nb", 0.6541, 0.645, 0.9238], ["O", 0.633, 0.9592, 0.7365], ["O", 0.4183, 0.0527, 0.6796], ["O", 0.5856, 0.207, 0.7129], ["O", 0.6079, 0.3423, 0.7872], ["O", 0.5513, 0.1073, 0.7879], ["Be", 0.1149, 0.6028, 0.9261], ["O", 0.5138, 0.0534, 0.4845], ["O", 0.8794, 0.3794, 0.9915], ["O", 0.7656, 0.331, 0.6692], ["O", 0.3854, 0.2549, 0.7643], ["O", 0.3675, 0.8839, 0.987], ["Be", 0.3986, 0.3731, 0.6201], ["O", 0.2472, 0.2777, 0.9143], ["Be", 0.1724, 0.1817, 0.9422], ["O", 0.6261, 0.1573, 0.6386], ["O", 0.1533, 0.713, 0.8951], ["O", 0.0673, 0.271, 0.957], ["Be", 0.4349, 0.6, 0.5983], ["O", 0.3701, 0.3861, 0.9936], ["Nb", 0.6235, 0.0741, 0.9126], ["O", 0.6741, 0.0381, 0.5627], ["Be", 0.4752, 0.5804, 0.847], ["O", 0.5438, 0.5219, 0.5722], ["Be", 0.5072, 0.412, 0.5361], ["O", 0.0884, 0.4141, 0.6355], ["O", 0.4699, 0.4625, 0.4913], ["Be", 0.0289, 0.8748, 0.7346], ["O", 0.9692, 0.6284, 0.5885], ["O", 0.7008, 0.9362, 0.8955], ["Be", 0.6521, 0.8363, 0.7146], ["Be", 0.0442, 0.7904, 0.9115], ["O", 0.168, 0.8564, 0.7183], ["O", 0.7546, 0.5059, 0.6145], ["Be", 0.1425, 0.3865, 0.9293], ["O", 0.1662, 0.1102, 0.7003], ["O", 0.1859, 0.7309, 0.5914], ["Be", 0.7876, 0.7778, 0.5279], ["O", 0.1929, 0.51, 0.9572], ["O", 0.9521, 0.6239, 0.8232], ["Nb", 0.2429, 0.3266, 0.5366], ["Nb", 0.4103, 0.8585, 0.609], ["Be", 0.3369, 0.3653, 0.7416], ["O", 0.7283, 0.6826, 0.5585], ["Nb", 0.8843, 0.7487, 0.7889], ["Be", 0.1442, 0.5819, 0.502], ["O", 0.1261, 0.129, 0.4499], ["O", 0.4746, 0.6525, 0.6449], ["O", 0.9603, 0.9882, 0.4814], ["O", 0.0556, 0.474, 0.9], ["Nb", 0.8267, 0.1878, 0.637], ["Be", 0.5274, 0.2425, 0.7587], ["O", 0.3877, 0.3464, 0.5659], ["O", 0.9768, 0.7311, 0.7349], ["Be", 0.0219, 0.0794, 0.6941]]}, "structure_after_r2scan": {"lattice_angstrom": [[10.88, 0.0, 0.0], [0.0, 10.88, 0.0], [0.0, 0.0, 31.087]], "sites_fractional": [["Si", 0.0237, 0.0268, 0.4345], ["Si", 0.2251, 0.233, 0.43], ["Si", 0.9758, 0.48, 0.4352], ["Si", 0.271, 0.7613, 0.4428], ["Si", 0.4669, 0.9776, 0.4393], ["Si", 0.7859, 0.2647, 0.4316], ["Si", 0.5211, 0.5149, 0.4428], ["Si", 0.7187, 0.7308, 0.4371], ["Si", 0.1201, 0.3805, 0.3908], ["Si", 0.3737, 0.1218, 0.3931], ["Si", 0.1277, 0.8692, 0.3975], ["Si", 0.3783, 0.6221, 0.3977], ["Si", 0.6249, 0.3725, 0.3971], ["Si", 0.8832, 0.1228, 0.3886], ["Si", 0.6157, 0.8759, 0.3953], ["Si", 0.8677, 0.6266, 0.3948], ["Si", 0.0026, 0.2518, 0.3468], ["Si", 0.2467, 0.9953, 0.3502], ["Si", 0.9993, 0.7493, 0.3517], ["Si", 0.2533, 0.5038, 0.3506], ["Si", 0.5015, 0.2498, 0.3511], ["Si", 0.7462, 0.9972, 0.3504], ["Si", 0.4968, 0.748, 0.3504], ["Si", 0.7474, 0.498, 0.3505], ["Si", 0.125, 0.125, 0.3062], ["Si", 0.375, 0.375, 0.3062], ["Si", 0.125, 0.625, 0.3062], ["Si", 0.375, 0.875, 0.3062], ["Si", 0.625, 0.125, 0.3062], ["Si", 0.875, 0.375, 0.3062], ["Si", 0.625, 0.625, 0.3062], ["Si", 0.875, 0.875, 0.3062], ["Si", 0.0, 0.0, 0.2625], ["Si", 0.25, 0.25, 0.2625], ["Si", 0.0, 0.5, 0.2625], ["Si", 0.25, 0.75, 0.2625], ["Si", 0.5, 0.0, 0.2625], ["Si", 0.75, 0.25, 0.2625], ["Si", 0.5, 0.5, 0.2625], ["Si", 0.75, 0.75, 0.2625], ["Si", 0.125, 0.375, 0.2187], ["Si", 0.375, 0.125, 0.2187], ["Si", 0.125, 0.875, 0.2187], ["Si", 0.375, 0.625, 0.2187], ["Si", 0.625, 0.375, 0.2187], ["Si", 0.875, 0.125, 0.2187], ["Si", 0.625, 0.875, 0.2187], ["Si", 0.875, 0.625, 0.2187], ["Si", 0.0, 0.25, 0.175], ["Si", 0.25, 0.0, 0.175], ["Si", 0.0, 0.75, 0.175], ["Si", 0.25, 0.5, 0.175], ["Si", 0.5, 0.25, 0.175], ["Si", 0.75, 0.0, 0.175], ["Si", 0.5, 0.75, 0.175], ["Si", 0.75, 0.5, 0.175], ["Si", 0.125, 0.125, 0.1312], ["Si", 0.375, 0.375, 0.1312], ["Si", 0.125, 0.625, 0.1312], ["Si", 0.375, 0.875, 0.1312], ["Si", 0.625, 0.125, 0.1312], ["Si", 0.875, 0.375, 0.1312], ["Si", 0.625, 0.625, 0.1312], ["Si", 0.875, 0.875, 0.1312], ["Si", 0.0048, 0.999, 0.0873], ["Si", 0.2519, 0.2473, 0.0877], ["Si", 0.9987, 0.5051, 0.0887], ["Si", 0.2474, 0.7498, 0.0861], ["Si", 0.4989, 0.0051, 0.0876], ["Si", 0.7512, 0.2451, 0.0869], ["Si", 0.4997, 0.5008, 0.0856], ["Si", 0.747, 0.7495, 0.0878], ["Si", 0.1279, 0.3807, 0.048], ["Si", 0.3762, 0.1267, 0.0412], ["Si", 0.1228, 0.8741, 0.0408], ["Si", 0.3745, 0.6302, 0.0405], ["Si", 0.6206, 0.3645, 0.0429], ["Si", 0.8862, 0.1261, 0.0431], ["Si", 0.624, 0.8793, 0.0452], ["Si", 0.8727, 0.6266, 0.0436], ["Si", 0.9894, 0.2822, 0.0029], ["Si", 0.2664, 0.9857, 0.9987], ["Si", 0.9717, 0.7703, 0.9985], ["Si", 0.2646, 0.4801, 0.0013], ["Si", 0.4747, 0.2723, 0.9944], ["Si", 0.7727, 0.9827, 0.0044], ["Si", 0.4763, 0.7858, 0.0005], ["Si", 0.7714, 0.4697, 0.0061], ["O", 0.729, 0.7474, 0.7595], ["Be", 0.9902, 0.947, 0.5221], ["Be", 0.8777, 0.9098, 0.666], ["O", 0.2969, 0.8769, 0.8452], ["Be", 0.8315, 0.5967, 0.5821], ["O", 0.1743, 0.4843, 0.5444], ["O", 0.7917, 0.7071, 0.9022], ["O", 0.1441, 0.6455, 0.667], ["O", 0.5222, 0.8409, 0.7988], ["O", 0.2213, 0.3747, 0.717], ["O", 0.5049, 0.2344, 0.9441], ["O", 0.7816, 0.1555, 0.7628], ["O", 0.9658, 0.8863, 0.8927], ["Nb", 0.5237, 0.5859, 0.6914], ["Be", 0.5327, 0.9615, 0.7709], ["O", 0.0046, 0.1966, 0.667], ["Nb", 0.9759, 0.9803, 0.8388], ["O", 0.1992, 0.1761, 0.5566], ["Be", 0.219, 0.0326, 0.5616], ["Nb", 0.736, 0.2292, 0.8132], ["O", 0.7572, 0.1769, 0.4739], ["O", 0.9904, 0.8453, 0.6366], ["Be", 0.6325, 0.4593, 0.6049], ["O", 0.1035, 0.3956, 0.8097], ["O", 0.3285, 0.5144, 0.6106], ["O", 0.915, 0.8382, 0.5426], ["O", 0.7013, 0.0642, 0.9678], ["O", 0.0065, 0.8936, 0.7836], ["Be", 0.4125, 0.8106, 0.8276], ["O", 0.9663, 0.9693, 0.7037], ["Be", 0.4078, 0.1361, 0.7905], ["O", 0.8161, 0.0143, 0.635], ["O", 0.1027, 0.9531, 0.5547], ["O", 0.1263, 0.0463, 0.8481], ["O", 0.5764, 0.9191, 0.6179], ["O", 0.457, 0.4654, 0.7327], ["O", 0.3491, 0.1245, 0.8369], ["Be", 0.2634, 0.0105, 0.8445], ["Nb", 0.3097, 0.983, 0.7053], ["Be", 0.577, 0.7222, 0.7759], ["O", 0.4684, 0.0403, 0.9021], ["Be", 0.6614, 0.0982, 0.7427], ["O", 0.5234, 0.7207, 0.7247], ["Nb", 0.1592, 0.5573, 0.6063], ["O", 0.8354, 0.842, 0.8315], ["Nb", 0.3943, 0.2251, 0.8881], ["Be", 0.8062, 0.4762, 0.6581], ["O", 0.7792, 0.8057, 0.6815], ["O", 0.8724, 0.2402, 0.5862], ["O", 0.0267, 0.7101, 0.9535], ["O", 0.8714, 0.1088, 0.8391], ["O", 0.599, 0.2903, 0.534], ["Be", 0.2676, 0.7462, 0.8651], ["Be", 0.7986, 0.6668, 0.6845], ["Be", 0.6312, 0.2913, 0.6657], ["O", 0.3686, 0.8732, 0.4565], ["O", 0.317, 0.2802, 0.6406], ["O", 0.8469, 0.3559, 0.8306], ["O", 0.3379, 0.9678, 0.5782], ["O", 0.6227, 0.623, 0.4537], ["O", 0.3252, 0.8387, 0.6601], ["Be", 0.5519, 0.1135, 0.6736], ["Be", 0.8177, 0.838, 0.8838], ["O", 0.5442, 0.3951, 0.6396], ["O", 0.4402, 0.353, 0.8605], ["O", 0.3828, 0.6801, 0.8471], ["Nb", 0.6397, 0.1386, 0.5151], ["Be", 0.6809, 0.0237, 0.6102], ["O", 0.3805, 0.0022, 0.7587], ["O", 0.221, 0.6912, 0.4855], ["O", 0.5467, 0.7401, 0.9563], ["O", 0.7054, 0.5137, 0.9611], ["Be", 0.0163, 0.641, 0.6915], ["O", 0.8779, 0.3718, 0.4495], ["O", 0.5579, 0.5906, 0.7974], ["O", 0.5721, 0.5656, 0.8817], ["O", 0.6565, 0.1894, 0.8677], ["O", 0.9042, 0.5742, 0.6752], ["O", 0.4759, 0.7264, 0.5651], ["O", 0.2741, 0.2982, 0.4763], ["Nb", 0.9881, 0.4559, 0.8403], ["Be", 0.6025, 0.6522, 0.5542], ["Be", 0.2119, 0.7664, 0.6791], ["O", 0.7645, 0.8007, 0.4792], ["Nb", 0.1756, 0.2881, 0.6704], ["O", 0.0377, 0.5296, 0.4784], ["O", 0.2083, 0.0532, 0.957], ["Be", 0.5516, 0.4666, 0.7759], ["O", 0.8665, 0.875, 0.9849], ["Nb", 0.0392, 0.8024, 0.5845], ["O", 0.6905, 0.5662, 0.6896], ["Nb", 0.6542, 0.6377, 0.9243], ["O", 0.6294, 0.9623, 0.7305], ["O", 0.4271, 0.0503, 0.6704], ["O", 0.5885, 0.2081, 0.7097], ["O", 0.62, 0.3448, 0.7837], ["O", 0.563, 0.1143, 0.7857], ["Be", 0.1156, 0.5981, 0.9252], ["O", 0.5178, 0.0515, 0.4826], ["O", 0.8788, 0.3762, 0.9894], ["O", 0.7725, 0.3352, 0.668], ["O", 0.3934, 0.2552, 0.7628], ["O", 0.3701, 0.8821, 0.984], ["Be", 0.4087, 0.3721, 0.6162], ["O", 0.2369, 0.2704, 0.9115], ["Be", 0.1667, 0.1761, 0.9419], ["O", 0.6417, 0.1565, 0.6368], ["O", 0.1554, 0.7051, 0.8915], ["O", 0.0634, 0.2653, 0.9566], ["Be", 0.4454, 0.5989, 0.5936], ["O", 0.3704, 0.3799, 0.9883], ["Nb", 0.6298, 0.0667, 0.9109], ["O", 0.6922, 0.0441, 0.5593], ["Be", 0.4934, 0.5975, 0.8421], ["O", 0.5536, 0.52, 0.5684], ["Be", 0.5139, 0.4098, 0.5322], ["O", 0.1026, 0.4112, 0.6336], ["O", 0.4734, 0.4633, 0.4884], ["Be", 0.0403, 0.8704, 0.7315], ["O", 0.9815, 0.6257, 0.5853], ["O", 0.7092, 0.9315, 0.8928], ["Be", 0.6942, 0.842, 0.7191], ["Be", 0.0511, 0.7853, 0.9109], ["O", 0.1809, 0.8555, 0.7167], ["O", 0.7648, 0.5031, 0.6104], ["Be", 0.1363, 0.381, 0.9283], ["O", 0.185, 0.1065, 0.6974], ["O", 0.1997, 0.7248, 0.5883], ["Be", 0.7998, 0.7737, 0.5239], ["O", 0.1918, 0.5028, 0.955], ["O", 0.9379, 0.608, 0.8134], ["Nb", 0.2504, 0.3215, 0.5342], ["Nb", 0.4303, 0.8524, 0.6068], ["Be", 0.3487, 0.3672, 0.7403], ["O", 0.7412, 0.6771, 0.5541], ["Nb", 0.8866, 0.7481, 0.7842], ["Be", 0.1482, 0.5801, 0.4997], ["O", 0.1284, 0.1307, 0.4475], ["O", 0.4797, 0.6595, 0.6395], ["O", 0.9634, 0.991, 0.4792], ["O", 0.0526, 0.4699, 0.8976], ["Nb", 0.8421, 0.1922, 0.6374], ["Be", 0.536, 0.2473, 0.7561], ["O", 0.3965, 0.3448, 0.5626], ["O", 0.9846, 0.7291, 0.7307], ["Be", 0.04, 0.0794, 0.6929]]}, "definitions": "The barrier for holes is the channel's valence edge less the insulator's, and that for electrons is the insulator's conduction edge less the channel's. By our own rule, the glass's valence edge passes over one filled level for every 20 anions, which in oxides usually puts it 0.2 to 0.7 eV under the highest, and with nitrogen can put it further. Its conduction edge passes over up to as many empty levels that are spread over fewer than ten atoms.", "notes_on_the_results": {"why_null": "Most of this design's stacks have no gap, so charge can cross their interfaces and pin the line-up. The mean barriers are left null, as are those of each stack with no gap."}, "run_times": ["r²SCAN and HSE06 on the channel's crystal in our DFT code (8 atoms): 26 s on 16 vCPUs (Intel Xeon).", "melt, quench and vibrations of the glass with PET-MAD, 6 runs (130 atoms): 1,190 to 4,133 s each on 4 vCPUs (AMD EPYC, Intel Xeon).", "r²SCAN relaxation of the glass in our DFT code, 6 runs (130 atoms): 104 to 1,177 s each on 16 vCPUs (AMD EPYC, Intel Xeon).", "levels of the glass in our DFT code, once with HSE06 and twice with dielectric-dependent PBE0, 6 runs (130 atoms): 264 to 456 s each on 16 vCPUs (AMD EPYC, Intel Xeon).", "melt and quench of the insulator on the channel with PET-MAD, 10 runs (234 atoms): 614 to 2,981 s each on 16 vCPUs (AMD EPYC, Intel Xeon).", "r²SCAN relaxation of the stack in our DFT code, 10 runs (234 atoms): 98 to 318 s each on 16 vCPUs (AMD EPYC, Intel Xeon)."]}